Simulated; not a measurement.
{"title": "Diffusion of Ca through Ni₂Al₃, by Al vacancies", "series": ["Ca in intermetallic compounds, on a host atom's site", "Guests in Ni₂Al₃, on the Al site"], "method": "Plane-wave PAW DFT in our DFT code, in a neutral periodic cell of the ideal crystal, of fixed size, at 0 K, with no zero-point energy or spin–orbit coupling. The learned potential PET-MAD-S 1.6 proposed starting structures, and gives none of the values. r²SCAN relaxed them with quicker settings: a 2×2×2 k-mesh, a smearing of 0.2 eV, coarser grids, larger cores for a host's late metals, and plane waves that fade out around 390 eV. r²SCAN's energies are single points at those structures, on a 6×6×6 mesh (interpolated from a coarser one) with that cutoff at 510 eV and a search for lower electronic and magnetic states, and are extrapolated from a smearing of 0.1 eV to none. PBEsol, RPBE and optB86b-vdW gave single points on the coarse mesh, with spin only where r²SCAN has moments and with those structures stretched to each one's own lattice, and take r²SCAN's correction for the mesh.", "search": "The potential found 27 forms and tried 92 paths between them. r²SCAN then made 21 relaxations, screened the saddles that could matter by single points, and made 6 climbing-image elastic bands, from bent starts. No saddle's vibrations were calculated. The search allows one vacancy, within 5.2 Å of the guest, and at most one host atom on a wrong site, so it leaves out clusters of vacancies. This is diffusion through the perfect lattice, while in a real film grain boundaries are often much faster.", "definitions": "The migration barrier is the highest saddle of the lowest path found on which the guest can travel without end, over the defect's lowest form. The pair has to travel as a whole, so the vacancy must also get round the guest, or leave it and come back. A binding energy is positive where the two attract. The activation energies are the highest saddle over the lone guest on its site, with and without the cost of making the vacancy, and hold at low temperature while few guests are paired. But where a vacancy costs less than the binding energy, most guests on these sites are paired in equilibrium, so the one with equilibrium vacancies counts from the pair, and equals the migration barrier. Clusters aren't allowed for. A guest that prefers another sort of site has to pay that difference too. A removed host atom goes to a reservoir at either of two limits. Each is where the host meets that pure element (face-centred cubic Ni; face-centred cubic Al) or, if that comes first, where the other element's vacancies cost nothing. Each method has its own limits, which are named as in r²SCAN. These are outer bounds, which ignore antisites, the host's other compounds and any that the guest would form. A relaxation volume is by how much the defect would swell the crystal at a fixed shape (which the bulk modulus also assumes), and directions are on the conventional cell's three axes.", "known_errors": "Against measurements, the main method's activation energies with equilibrium vacancies, taken at a pure element's chemical potential or midway between the two and not at these records' narrower limits, were 51% off on average (2.25 eV, and at worst 101% too high, for Mo in MoSi₂) for 10 cases in TiC, ZrC, NbC, NiAl, MoSi₂, TiSi₂, CoSi₂ and TiN, and 9 were too high. That misses our mark for the values. The other functionals erred alike. The cell's size and the search's limits explain a part. The rest, which wasn't tested, is probably that real samples are off stoichiometry, and diffuse by clusters of defects or along boundaries. So diffusion in a real film may be many decades faster. The barrier wasn't checked apart from the other terms. In tests, a final mesh 1.6 times as dense moved 9 barriers by 0.01 eV on average (0.4% of their size, and 0.03 eV at most), and 21 vacancies' formation energies by 0.03 eV on average (1.4% of their size, and 0.13 eV at most). Cells of twice the size moved 14 barriers by 0.09 eV on average (3.0% of their size, and 0.39 eV at most), and 12 vacancies' formation energies by 0.07 eV on average (2.3% of their size, and 0.29 eV at most). VASP in our DFT code's place moved 7 barriers by 0.01 eV on average (0.3% of their size, and 0.02 eV at most), and 4 vacancies' formation energies by 0.01 eV on average (0.3% of their size, and 0.02 eV at most). The search can miss a lower path or form. Of 53 routes that a test searched again, twice as hard and with other potentials, 4 ended with a saddle or a resting form over 0.1 eV lower, and 2 with one that much higher, by up to 23% of the barrier. Binding energies are less sure in proportion. The denser mesh moved 7 of them by 0.03 eV on average (9% of their size, and 0.06 eV at most), and the larger cells moved 10 by 0.04 eV (10%, and 0.14 eV at most).", "doubts": ["Some of these results are doubtful; see the notes after them."], "host": {"name": "Ni₂Al₃", "structure": "Ni₂Al₃ type", "space_group": "P-3m1 (164)", "r²SCAN lattice constants, Å": [4.005, 4.005, 4.869], "r²SCAN bulk modulus, GPa": 145, "supercell": "90 sites, at least 11.96 Å from their images", "formation energy, eV per atom": {"r²SCAN": -0.64, "PBEsol": -0.62, "RPBE": -0.6, "optB86b-vdW": -0.62}, "r²SCAN mean Bader charges, e": {"Ni": -2.75, "Al": 1.83}, "r²SCAN chemical potentials, in eV from the pure elements'": {"Ni-rich": {"Ni": 0.0, "Al": -1.06}, "Al-rich": {"Ni": -1.6, "Al": 0.0}}}, "values": {"migration barrier, eV": {"r²SCAN": 2.94, "PBEsol": 2.7, "RPBE": 2.62, "optB86b-vdW": 2.56}, "vacancy's formation energy, eV": {"against pure Al": {"r²SCAN": 3.22, "PBEsol": 3.15, "RPBE": 2.77, "optB86b-vdW": 2.96}, "Ni-rich": {"r²SCAN": 2.15, "PBEsol": 2.12, "RPBE": 1.78, "optB86b-vdW": 1.93}, "Al-rich": {"r²SCAN": 3.22, "PBEsol": 3.15, "RPBE": 2.77, "optB86b-vdW": 2.96}}, "activation energy with equilibrium vacancies, eV": {"Ni-rich": {"r²SCAN": 2.94, "PBEsol": 2.7, "RPBE": 2.62, "optB86b-vdW": 2.56}, "Al-rich": {"r²SCAN": 3.79, "PBEsol": 3.6, "RPBE": 3.28, "optB86b-vdW": 3.42}}, "binding energy of the lowest pair, eV": {"r²SCAN": 2.37, "PBEsol": 2.25, "RPBE": 2.11, "optB86b-vdW": 2.09}, "activation energy at a fixed concentration of vacancies, eV": {"r²SCAN": 0.57, "PBEsol": 0.45, "RPBE": 0.51, "optB86b-vdW": 0.46}, "the path's highest hop that moves the guest": {"in which": "an atom of Al moves 2.67 Å and the guest moves 1.76 Å", "its top over the lowest pair, eV": {"r²SCAN": 2.94, "PBEsol": 2.72, "RPBE": 2.62, "optB86b-vdW": 2.56}}, "directions": "That barrier is for travel within the (0 0 1) plane or any equivalent. A vacancy that goes further than 5.2 Å from the guest wasn't tried, and might open more directions at that barrier.", "migration barrier in all three dimensions (an upper bound), eV": {"r²SCAN": 3.29, "PBEsol": 3.05, "RPBE": 2.91, "optB86b-vdW": 2.88}, "agreement": "r²SCAN, PBEsol, RPBE and optB86b-vdW put the migration barrier from 2.56 to 2.94 eV, a spread of 13% of r²SCAN's value."}, "rates": {"about": "Each is log₁₀ of a rate in s⁻¹, as ν exp(−E/kT) with that functional's energy. ν is 4.4 THz, the frequency in a sine-shaped well of the limiting hop's r²SCAN height, length and mass. That leaves out the entropy and the number of equivalent hops, which can add two or more decades, and an error of 0.1 eV is 0.75 decades at 400 °C.", "one pair's passages over the highest saddle": {"100 °C": {"r²SCAN": -27.1, "PBEsol": -23.8, "RPBE": -22.7, "optB86b-vdW": -21.9}, "400 °C": {"r²SCAN": -9.4, "PBEsol": -7.6, "RPBE": -7.0, "optB86b-vdW": -6.5}, "800 °C": {"r²SCAN": -1.2, "PBEsol": -0.0, "RPBE": 0.3, "optB86b-vdW": 0.6}}}, "the lowest form, in r²SCAN": {"form": "The guest lies off the sites, 1.38 Å from the nearest. Empty or shared sites: Al (1.4 Å from the guest), Al (1.5 Å from the guest), Ni (1.7 Å from the guest). An atom of Ni (3.3 Å from the guest) lies off the sites, 2.48 Å from an atom of Al.", "guest's nearest atoms' distances, Å": {"Ni": [2.66, 3.18, 3.26], "Al": [3.11, 3.11, 3.11, 3.11, 3.33, 3.33, 3.37, 3.37]}, "guest's Bader charge, e": 1.37, "guest's Bader volume, Å³": 14.1, "guest's moment, μB": 0.0, "relaxation volume, Å³": 1.0, "atoms around the guest (x y z from it, Å)": "Ni 1.28 -0.74 2.21; Al 1.24 1.64 -2.34; Al -0.79 -1.89 -2.34; Al -2.98 -0.78 -0.43; Al -0.82 2.97 -0.42; Ni 1.22 -0.70 -2.85; Ni -2.81 1.62 0.35; Al 3.15 0.39 1.01; Al 1.24 -2.92 1.01; Al 1.20 1.60 2.71; Al -0.78 -1.84 2.71; Ni -2.79 -0.65 1.96; Ni -0.83 2.74 1.96"}, "the highest saddle, in r²SCAN": {"on a hop in which": "an atom of Al moves 2.67 Å and the guest moves 1.76 Å", "guest's nearest atoms' distances, Å": {"Ni": [2.52, 2.52, 2.6, 2.68, 3.05], "Al": [2.81, 2.82, 3.15, 3.15, 3.21, 3.24]}, "guest's Bader charge, e": 1.21, "guest's Bader volume, Å³": 12.3, "guest's moment, μB": 0.0, "relaxation volume, Å³": 9.8, "atoms around the guest (x y z from it, Å)": "Ni -0.53 -2.24 -1.03; Ni 1.66 1.63 -0.96; Ni -0.60 0.51 -2.48; Ni -0.47 0.30 2.62; Al -0.55 -2.27 1.56; Al 1.69 1.64 1.56; Ni -2.49 1.46 -0.98; Al -2.45 -0.88 -1.76; Al -0.48 2.68 -1.60; Al -2.45 1.45 1.48; Al 0.82 -1.22 -2.89"}, "path": {"about": "Energies here are r²SCAN's with the quicker settings, over form A, which is the lowest with the final ones. These hops can be repeated without end, and each round advances the guest by 2.0 Å along [1 0 0] on average.", "forms": {"A": {"energy, eV": 0.0, "form": "The guest lies off the sites, 1.38 Å from the nearest. Empty or shared sites: Al (1.4 Å from the guest), Al (1.5 Å from the guest), Ni (1.7 Å from the guest). An atom of Ni (3.3 Å from the guest) lies off the sites, 2.48 Å from an atom of Al."}, "B": {"energy, eV": 1.72, "form": "The guest lies off the sites, 1.31 Å from the nearest. Empty sites: Al (1.3 Å from the guest), Al (1.7 Å from the guest)."}, "C": {"energy, eV": 2.44, "form": "The guest is on a site of Al, 0.15 Å from its centre. Empty site: Al (4.2 Å from the guest)."}, "D": {"energy, eV": 2.6, "form": "The guest is on a site of Al, 0.05 Å from its centre. Empty site: Al (4.0 Å from the guest)."}}, "hops": [{"from": "B", "to": "C", "in which": "an atom of Al moves 2.67 Å and the guest moves 1.76 Å", "top, eV": 3.01}, {"from": "C", "to": "B", "in which": "an atom of Al moves 2.67 Å and the guest moves 1.76 Å", "top, eV": 3.01}, {"from": "B", "to": "D", "in which": "an atom of Al moves 2.71 Å and the guest moves 1.28 Å", "top, eV": 2.97}, {"from": "D", "to": "B", "in which": "an atom of Al moves 2.71 Å and the guest moves 1.28 Å", "top, eV": 2.97}]}, "notes_on_the_results": {"doubts": ["The host's atoms are arranged otherwise in the lowest pair than round the lone vacancy. The other methods take r²SCAN's choice for each, which may itself make their binding energies differ."]}, "run_times": ["r²SCAN relaxation of the perfect supercell, in our DFT code (90 atoms): 26 s on 16 vCPUs (AMD EPYC).", "r²SCAN single points at the full cutoff, on the fine mesh with a search for lower electronic states, and on the coarse mesh, in our DFT code, 8 runs (89 to 90 atoms): 25 to 41 s each on one H100.", "single points in PBEsol, RPBE, optB86b-vdW, in our DFT code, 4 runs (89 to 90 atoms): 9 to 31 s each on one H100.", "relaxations of a reference crystal or molecule in each functional, in our DFT code, 8 runs (1 to 5 atoms): 6 to 34 s each on 8 vCPUs (AMD EPYC, Intel Xeon).", "a search for forms and paths with the learned potential PET-MAD-S 1.6, which only proposes structures (89 atoms): 1,128 s on 8 vCPUs (AMD EPYC).", "a stretch of the search for the lowest path, which is many r²SCAN relaxations and elastic bands, in our DFT code (89 atoms): 123 s on one H100.", "a search for single sites' forms with the learned potential PET-MAD-S 1.6, which only proposes structures, 2 runs (89 to 90 atoms): 91 to 449 s each on 4 vCPUs (AMD EPYC).", "r²SCAN relaxations of one site, in our DFT code, 2 runs (89 to 90 atoms): 82 to 208 s each on 8 vCPUs (AMD EPYC, AMD EPYC 9755)."]}